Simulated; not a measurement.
{"formula": "BaPd2S4", "space_group": "P2_1/m", "property": "point defect", "of": {"defect": "F on S's site", "site": ["S", "2e", 0.7964, 0.25, 0.5094]}, "method": {"name": "r²SCAN supercell at one k-point, searched from several starting structures in PBEsol, corrected for its size, and set against HSE06's band edges", "program": "VASP 6.6.1, with our DFT code for the band edges and the permittivity, and pydefect 0.10.1 for the correction", "known_error": "Twenty donors' levels were 0.15 eV from measured ones on average, but the seven deeper than 0.1 eV were 0.4 off and the worst 1.4; formation energies were 0.5 eV off for Schottky and Frenkel pairs, nearly all in halides, and a like calculation of neutral oxygen vacancies was 0.8 eV off."}, "notes": ["Charges from +1 to −1 were calculated, in a supercell of 56 atoms whose images lie 10.5 Å apart. There, at one mean-value k-point, away from Γ, VASP relaxed twelve defect structures with PBEsol, and then, with r²SCAN, the best at each charge that the defect held. A relaxation stops, often at its first step in the second functional, once it is predicted to gain under 4 meV more in the first or 8 meV in the second, and that gain is counted. One that runs out of steps may have up to 50 meV left. The size correction (after Kumagai and Oba) uses a static permittivity of 12.5 to 15.5 by axis. Of three sites it is on the one that is lowest at a charge of +1, by 0.43 and 1.02 eV in PBEsol. Its other charges were started only there, and on another site its levels may differ.", "F₂ is taken as no richer than at 1000 K and 1 bar, and all else is at 0 K."], "caution": "Some of these results are doubtful; see the notes after them.", "values": {"host_band_gap_eV": 1.78, "stable_charges": [1, 0, -1], "transition_levels": [{"charges": "+1/0", "above_valence_band_eV": 0.16, "below_conduction_band_eV": 1.62}, {"charges": "0/-1", "above_valence_band_eV": 0.93, "below_conduction_band_eV": 0.85}], "formation_energy_with_fermi_level_at_valence_band_top_eV": {"+1": 1.45, "0": 1.6, "-1": 2.54}, "formation_energy_with_fermi_level_in_mid_gap_eV": 1.6, "growth_for_these_energies": {"favours_the_defect": "most", "chemical_potentials_from_elements_at_0_K_eV": {"F": -3.78, "S": -0.1}, "in_equilibrium_with": ["solid PdS from the Materials Project", "solid BaF₂ from the Materials Project"]}, "unpaired_electrons": {"+1": 0, "0": 1, "-1": 0}, "capture_of_a_carrier": {"charge_before": -1, "captures": "hole", "zero_phonon_line_eV": 0.93, "relaxation_energy_eV": 0.34, "mean_phonon_energy_meV": 15, "huang_rhys_factor": 22.4, "classical_barrier_to_nonradiative_capture_eV": 0.26, "emission_peak_if_radiative_eV": 0.6, "emission_width_at_300_K_eV": 0.32}}, "structure": {"cell": {"a": 6.753, "b": 6.82, "c": 7.269, "beta": 110.05}, "sites": [["Ba", "2e", 0.285, 0.25, 0.4945], ["Pd", "2a", 0, 0, 0], ["Pd", "2e", 0.517, 0.25, 0.0109], ["S", "2e", 0.0263, 0.25, 0.7876], ["S", "2e", 0.7964, 0.25, 0.5094], ["S", "4f", 0.3675, 0.0046, 0.1443]], "relaxed_in": "r²SCAN", "starting_structure": "a calculated one from the Materials Project"}, "ground_state": {"method": "r²SCAN", "program": "our DFT code", "energy_above_hull_meV_per_atom": 0, "magnetic_order": "none"}, "notes_on_the_results": {"notes": ["Aligned by the mean electrostatic potential, HSE06's valence-band top lies 0.50 eV below r²SCAN's, and its conduction-band bottom 0.21 eV above r²SCAN's, whose gap is 1.07 eV with the supercell's settings. Unless it is said below, a deep level stays put while those edges move, so its depth changes by that edge's shift.", "At a charge of +1, it has 1 S at 1.80 Å, where S had 1 S at 2.09 Å, and lies 0.5 Å off the site. At a charge of 0, with one unpaired electron and 74% of the atoms' spin on one S and one Pd, it has 2 Ba at 2.49 to 2.54 Å and 1 S at 2.98 Å, where S had 1 S at 2.09 Å, and lies 1.4 Å off the site. At a charge of −1, it has 2 Ba at 2.49 to 2.53 Å and 2 S at 2.92 Å, where S had 1 S at 2.09 Å, and lies 1.6 Å off the site.", "At a charge of −1 the defect can capture a hole from the valence-band top, which frees 0.93 eV. The atoms then move, by 4.7 amu^½ Å in mass-weighted distance, and give 0.34 eV to phonons, so the emission peaks at 0.60 eV. Of that relaxation, 0.06 eV is the correction for the cell's size, mostly for the ions' polarisation beyond it. The motion and its forces are only those within the cell. By the forces that set off that motion, the phonons' mean energy is 15 meV, and so the Huang–Rhys factor is 22. That makes the band 0.17 eV wide at half its height in the cold, and 0.32 eV at 300 K. The two states' parabolas cross 0.26 eV up, which is the classical barrier to capture without light. Any error in HSE06's gap passes into these energies. Stiff modes rule the phonons' mean energy, so the Huang–Rhys factor is a lower bound. In our tests in GaN, this method's emission peaks were 0.15 to 0.9 eV too low.", "The level (+1/0) lies inside r²SCAN's own valence band, and would leave the gap if it moved with that edge to HSE06's. Only the nearest neighbours are listed, so longer bonds may be left out.", "The remaining notes are on the crystal's structure and ground state.", "At its size, the gap in r²SCAN is typically 20 to 40% too narrow, by our tests, and can be under half the real one."]}, "run_times": {"this_property": ["Our DFT code, r²SCAN single point (14 atoms, 36 k-points): 8 s on 4 vCPUs (AMD EPYC).", "Our DFT code, HSE06 single point with band energies (14 atoms, 48 k-points, bands at 3 k-points): 3.5 min on 16 vCPUs (AMD EPYC).", "Our DFT code, r²SCAN single point with band energies (14 atoms, 72 k-points, bands at 4 k-points): 13 s on 4 vCPUs (AMD EPYC).", "Our DFT code, r²SCAN DFPT Γ-point phonons, permittivity and Born charges with their ground state (14 atoms, 72 k-points, further k-points of its own for the field's response): 58 s on 16 vCPUs (AMD EPYC).", "pydefect, finite-size charge corrections, 21 runs: 2 to 3 s each on 4 vCPUs (AMD EPYC), summing to 48 s.", "Its runs, timed or not, include those on the perfect crystal, and any on an element, but not those behind its hull of competing phases."]}}